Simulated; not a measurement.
{"formula": "MgF2", "space_group": "P4_2/mnm", "property": "the optical frequencies, with the atoms that move in each", "method": {"name": "lattice dynamics at Γ, starting from the crystal as relaxed in MS2", "program": "VASP 6.6.1", "run_in": "MS2", "as_run": ["VASP calculated the vibrations at Γ from displacements in MS2, for the relaxed crystal."], "in_general": "The harmonic frequencies at the zone centre of the primitive cell are calculated in the ground state's own method and magnetic order, for a metal or an insulator. They leave out the longitudinal shift, anharmonicity and the rest of the zone, so they can't show that a crystal is stable. Against 15 or more crystals' measurements, r²SCAN's and HSE06's highest frequency was typically 2 or 3% off, more if soft. Our DFT code gives the force constants, or VASP the forces on displaced atoms, from which our own scripts take them. The scripts impose the crystal's symmetry and the acoustic sum rule, and find the modes."}, "notes": ["VASP calculated the vibrations at Γ from displacements in MS2, for the relaxed crystal."], "values": {"lowest_optical_vibration_at_Γ_in_cm⁻¹": 86, "highest_vibration_at_Γ_without_the_longitudinal_shift_in_cm⁻¹": 516}, "structure": {"cell": {"a": 4.619, "c": 3.045}, "sites": [["Mg", "2a", 0, 0, 0], ["F", "4f", 0.3032, 0.3032, 0]], "relaxed_in": "MS2", "starting_structure": "a measured one from the Crystallography Open Database"}, "notes_on_the_results": {"notes": ["Optical vibrations at Γ in cm⁻¹, each with the element that has the largest share of its kinetic energy: 86 (100% F), 205 (55% Mg), 242 (×2, 71% F), 295 (×2, 100% F), 295 (100% F), 407 (61% Mg), 410 (100% F), 413 (×2, 97% Mg), 430 (55% F), 458 (×2, 64% F), 516 (100% F). In a polar crystal these are the transverse frequencies.", "Each element's frequency in cm⁻¹, if one of its atoms moved in every primitive cell, all in step, with the other atoms held, as a root mean square over sites and directions: Mg 347 and F 323. That leaves out the forces between an atom and its own copies, the nearest 3.0 Å away, so an atom that moved alone could be far faster. The root mean square of all the frequencies at Γ, with the three acoustic ones as zero, is 331 cm⁻¹."]}, "run_times": {"this_calculation": ["VASP, MS2 forces in one displaced cell for Γ phonons, 5 runs (6 atoms, 128 k-points): 19 to 41 s each on 16 vCPUs (AMD EPYC), summing to 2.4 min."]}}